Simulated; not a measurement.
{"formula": "Zr2VRh", "space_group": "P4/mmm", "property": "optical response and colour of a metal", "method": {"name": "r²SCAN", "program": "dft", "known_error": "In our tests on 21 metals, its reflectance near 633 nm missed the measured one by 4 percentage points in the median, but by 19 to 28 in copper, TiN and AuAl₂, and in an earlier test by 38 in VN."}, "notes": ["The spectrum is that of independent particles, without local fields or spin–orbit coupling. The free electrons' damping isn't calculated, but taken as 0.1 eV. The transitions between bands are smeared by 0.1 eV, and their lifetimes, which would smooth peaks and dips, are left out.", "A reflectance is a flat surface's at normal incidence, and the colour is that of its mirror reflection in daylight. They and ε are means over polarisations. The film is free-standing and has that mean ε, and the sunlight is AM1.5G. The sphere is far smaller than the wavelength, and a value for a range is a mean over photon energy. The dip is the lowest clear local minimum from 390 to 750 nm, and its place is only rough.", "These are the figures of the magnetic order that is given, and can change much with that order. The plasma energy and colour can be far off if the moments are false.", "The lowest plasmon is taken as the first energy at which ε₁ rises through zero with an ε₂ under 2, or under 5 if that zero is sharp. The strongest peak of energy loss can lie far higher. Over 8 eV ε₁ often grazes zero, so the plasmon can be many eV wide, and another zero could have counted. Its energy hasn't been tested against measurement.", "The remaining notes are on the crystal's structure and ground state.", "r²SCAN can give a metal moments that are too large, or that the real one lacks, and can choose the wrong order."], "values": {"unscreened_plasma_energy_of_free_electrons_eV": 3.23, "least_unscreened_plasma_energy_over_polarisations_eV": 2.85, "polarisation_of_plasmon_and_onset": "across c", "lowest_plasmon_eV": 12.46, "interband_onset_eV": null, "reflectance_percent": {"450 nm": 47, "550 nm": 53, "633 nm": 58, "650 nm": 59}, "permittivity_at_633_nm": {"ε1": -2.6, "ε2": 23}, "dip_in_reflectance": {"wavelength_nm": 430, "reflectance_percent": 45}, "interband_ε2": {"0.5 eV": 75, "0.75 eV": 57, "1 eV": 34, "1.25 eV": 30, "1.5 eV": 30, "2 eV": 22, "3 eV": 15, "5 eV": 13}, "plasmonic_quality_−ε1/ε2_at_633_nm": 0.11, "colour_CIELAB": {"L*": 78, "a*": 1, "b*": 7, "C*": 7}, "sunlight_absorbed_by_an_opaque_piece_percent": 42, "daylight_through_a_10_nm_film_percent": 23, "width_of_hyperbolic_range_eV": 0.0, "absorption_of_a_small_sphere_in_water_um2_per_um3": {"400 to 700 nm": 14, "700 to 1350 nm": 4.6}, "mean_interband_ε2_from_800_to_2500_nm": 42}, "structure": {"cell": {"a": 3.338, "c": 6.56}, "sites": [["Zr", "2g", 0, 0, 0.2565], ["V", "1c", 0.5, 0.5, 0], ["Rh", "1d", 0.5, 0.5, 0.5]], "relaxed_in": "r²SCAN", "starting_structure": "a calculated one from the Alexandria database"}, "ground_state": {"method": "r²SCAN", "program": "dft", "energy_above_hull_meV_per_atom": 4, "magnetic_order": "antiferromagnetic"}, "notes_on_the_results": {"notes": ["The free electrons' plasma energy is 3.23 eV (3.4 across c and 2.8 along c). The plasmon is given for light polarised across c, where the crystal conducts best. That polarisation's ε₁ first rises through zero at 1.23 eV, but with an ε₂ of 30 that is too damped to count as a plasmon. The lowest zero that is sharp, or has little loss, is the plasmon at 12.46 eV.", "For light polarised across c, the ε₂ of the transitions between bands is already over 1 at 0.3 eV, the lowest energy that is looked at, so no onset is given. A clear window, in which it stays under 1 just above the plasmon, is looked for only where the plasmon lies under 5 eV.", "The absorption of a small sphere of it in water has no strong, clear peak between 0.5 and 5 eV, but rises to 42 μm² per μm³ by 5 eV. The sphere's plasmon needs ε₁ near −3.5 and a small ε₂.", "From 1.47 eV to 1.89 eV, ε₁ is negative for one polarisation and positive for another, and that is the widest of several such stretches. But to count as hyperbolic it has to be larger in size than ε₂ in both, and no such range is 0.05 eV wide. Within that stretch it comes nearest at 1.81 eV, where ε is −2.5 + 25i across c and 3.1 + 29i along c."]}, "run_times": {"this_property": ["r²SCAN single point with independent-particle optics (8 atoms, 1,568 k-points, 392-point k-mesh for the optics, 141 bands, k·p interpolation between the k-points, spin-polarised): 46 s on 16 vCPUs (AMD EPYC)."]}}